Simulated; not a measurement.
{"series": "A molecule breaks one of a surface atom's bonds (the etchant: H₂O; the proton's relay: none; the surface: Ge(100)-(2×1), with one X on each dimer atom; the site: 1; the bond: to *Ge (a back bond); the atom's end groups: X₃; the atom's bonds to the solid: 1; the earlier steps: 2 × X₂)", "what_changes": "the halogen X", "about": "These values are gathered from the members' own records, and the series may have further members that aren't given here. A pair of members is compared in the methods that have both. The methods disagree on it if two put it in opposite orders, each by more than any stated margin, and it's otherwise too close to tell if one is within that margin. Signs are counted likewise. A percentage is null where the mean size is within the margin. Agreement between methods doesn't show that they're right.", "quantities": [{"quantity": "the adsorption energy, in eV", "methods_and_checks": [{"for": ["F"], "about": "Plane-wave PAW DFT on slabs in VASP 6.6.1, with no zero-point terms. A learned potential proposed the structures, r²SCAN+rVV10 converged them, and any other method is a single point on those. Where 17 saddles from the same search were set against experiments, mostly for small molecules on silicon and metals, r²SCAN+rVV10's energy from the gas was off by 0.38 eV on average (70% of their mean size), and too low in 16. Against seven measured activation energies of eliminations from silanes, halodisilanes and germanes in the gas, r²SCAN+rVV10 with zero-point terms was off by 0.18 eV on average (8%), and missed our mark on the changes between like reactions (0.28 eV off, or about 100% of their mean size). On those molecules ωB97M-V (7%) and CCSD(T) (5%) met our marks. The highest step of one atom's removal didn't predict the measured activation energies of eight whole etches of Si and SiO₂, and missed our mark. Three of those, all by halogens or their atoms, had a stage for which no path to a stable product was found, and the other five were off by 0.8 eV on average (about 80%). These checks, and any counts of repeated searches, are from calculations in our DFT code, another code. The quickest 26 of 28 steps that were searched afresh in both codes had the same sort of outcome, though in one a search found only a part of the path. Their r²SCAN+rVV10 barriers and other energies differed by a mean 0.018 eV (under 2%), and by at most 0.05 eV but for two reaction energies (0.13 and 0.28 eV), whose searches probably found different products. The other 2 weren't compared. RPBE has no dispersion term, so can put a state that dispersion binds, as it does a large adsorbed molecule, far too high. The methods' agreement is therefore also counted without it. A value “on a cluster” is a hybrid's on the slab, corrected to the named method on a cluster that is cut from it, and so isn't independent of that hybrid's."}, {"for": ["Br"], "about": "Plane-wave PAW DFT on slabs in VASP 6.6.1, with no zero-point terms. A learned potential proposed the structures, r²SCAN+rVV10 converged them, and any other method is a single point on those. Where 17 saddles from the same search were set against experiments, mostly for small molecules on silicon and metals, r²SCAN+rVV10's energy from the gas was off by 0.38 eV on average (70% of their mean size), and too low in 16. Against seven measured activation energies of eliminations from silanes, halodisilanes and germanes in the gas, r²SCAN+rVV10 with zero-point terms was off by 0.18 eV on average (8%), and missed our mark on the changes between like reactions (0.28 eV off, or about 100% of their mean size). On those molecules ωB97M-V (7%) and CCSD(T) (5%) met our marks. The highest step of one atom's removal didn't predict the measured activation energies of eight whole etches of Si and SiO₂, and missed our mark. Three of those, all by halogens or their atoms, had a stage for which no path to a stable product was found, and the other five were off by 0.8 eV on average (about 80%). These checks, and any counts of repeated searches, are from calculations in our DFT code, another code. The quickest 26 of 28 steps that were searched afresh in both codes had the same sort of outcome, though in one a search found only a part of the path. Their r²SCAN+rVV10 barriers and other energies differed by a mean 0.018 eV (under 2%), and by at most 0.05 eV but for two reaction energies (0.13 and 0.28 eV), whose searches probably found different products. The other 2 weren't compared. RPBE has no dispersion term, so can put a state that dispersion binds, as it does a large adsorbed molecule, far too high. The methods' agreement is therefore also counted without it."}], "members": [{"member": "F", "note": "Its own record lists a doubt. Its path starts with one bond already parted, for which no saddle was located. Earlier steps left its group in a pit, and the value includes the relief of any strain there.", "r²SCAN+rVV10": -0.96, "HSE06-D3(BJ)": -0.82, "rev-vdW-DF2": -0.88, "RPBE": -0.38, "ωB97M-V on a cluster": -0.86}, {"member": "Br", "note": "Its own record lists a doubt. Earlier steps left its group in a pit, and the value includes the relief of any strain there. Its layer is crowded, and the value includes that strain or its relief.", "r²SCAN+rVV10": -0.24, "HSE06-D3(BJ)": -0.21, "rev-vdW-DF2": -0.22, "RPBE": 0.0}], "agreement": {"margin": 0.03, "all methods but RPBE and ωB97M-V on a cluster": {"on_each_member's_sign": {"agree": 2, "disagree": 0}, "on_each_pair's_order": {"agree": 1, "disagree": 0}}, "all methods": {"on_each_member's_sign": {"agree": 1, "disagree": 0, "too_close_to_tell": 1}, "on_each_pair's_order": {"agree": 1, "disagree": 0}}, "HSE06-D3(BJ) against r²SCAN+rVV10": {"on_each_member's_sign": {"agree": 2, "disagree": 0}, "on_each_pair's_order": {"agree": 1, "disagree": 0}, "mean_difference": 0.085, "mean_absolute_difference_as_percent_of_the_mean_size": 14.2, "mean_absolute_difference_in_changes_between_members_as_percent_of_their_mean_size": 15.3}, "rev-vdW-DF2 against r²SCAN+rVV10": {"on_each_member's_sign": {"agree": 2, "disagree": 0}, "on_each_pair's_order": {"agree": 1, "disagree": 0}, "mean_difference": 0.05, "mean_absolute_difference_as_percent_of_the_mean_size": 8.3, "mean_absolute_difference_in_changes_between_members_as_percent_of_their_mean_size": 8.3}, "RPBE against r²SCAN+rVV10": {"on_each_member's_sign": {"agree": 1, "disagree": 0, "too_close_to_tell": 1}, "on_each_pair's_order": {"agree": 1, "disagree": 0}, "mean_difference": 0.41, "mean_absolute_difference_as_percent_of_the_mean_size": 68.3, "mean_absolute_difference_in_changes_between_members_as_percent_of_their_mean_size": 47.2}}}, {"quantity": "the reaction energy, in eV", "methods_and_checks": [{"for": ["F"], "about": "Plane-wave PAW DFT on slabs in VASP 6.6.1, with no zero-point terms. A learned potential proposed the structures, r²SCAN+rVV10 converged them, and any other method is a single point on those. Where 17 saddles from the same search were set against experiments, mostly for small molecules on silicon and metals, r²SCAN+rVV10's energy from the gas was off by 0.38 eV on average (70% of their mean size), and too low in 16. Against seven measured activation energies of eliminations from silanes, halodisilanes and germanes in the gas, r²SCAN+rVV10 with zero-point terms was off by 0.18 eV on average (8%), and missed our mark on the changes between like reactions (0.28 eV off, or about 100% of their mean size). On those molecules ωB97M-V (7%) and CCSD(T) (5%) met our marks. The highest step of one atom's removal didn't predict the measured activation energies of eight whole etches of Si and SiO₂, and missed our mark. Three of those, all by halogens or their atoms, had a stage for which no path to a stable product was found, and the other five were off by 0.8 eV on average (about 80%). These checks, and any counts of repeated searches, are from calculations in our DFT code, another code. The quickest 26 of 28 steps that were searched afresh in both codes had the same sort of outcome, though in one a search found only a part of the path. Their r²SCAN+rVV10 barriers and other energies differed by a mean 0.018 eV (under 2%), and by at most 0.05 eV but for two reaction energies (0.13 and 0.28 eV), whose searches probably found different products. The other 2 weren't compared. RPBE has no dispersion term, so can put a state that dispersion binds, as it does a large adsorbed molecule, far too high. The methods' agreement is therefore also counted without it. A value “on a cluster” is a hybrid's on the slab, corrected to the named method on a cluster that is cut from it, and so isn't independent of that hybrid's."}, {"for": ["Br"], "about": "Plane-wave PAW DFT on slabs in VASP 6.6.1, with no zero-point terms. A learned potential proposed the structures, r²SCAN+rVV10 converged them, and any other method is a single point on those. Where 17 saddles from the same search were set against experiments, mostly for small molecules on silicon and metals, r²SCAN+rVV10's energy from the gas was off by 0.38 eV on average (70% of their mean size), and too low in 16. Against seven measured activation energies of eliminations from silanes, halodisilanes and germanes in the gas, r²SCAN+rVV10 with zero-point terms was off by 0.18 eV on average (8%), and missed our mark on the changes between like reactions (0.28 eV off, or about 100% of their mean size). On those molecules ωB97M-V (7%) and CCSD(T) (5%) met our marks. The highest step of one atom's removal didn't predict the measured activation energies of eight whole etches of Si and SiO₂, and missed our mark. Three of those, all by halogens or their atoms, had a stage for which no path to a stable product was found, and the other five were off by 0.8 eV on average (about 80%). These checks, and any counts of repeated searches, are from calculations in our DFT code, another code. The quickest 26 of 28 steps that were searched afresh in both codes had the same sort of outcome, though in one a search found only a part of the path. Their r²SCAN+rVV10 barriers and other energies differed by a mean 0.018 eV (under 2%), and by at most 0.05 eV but for two reaction energies (0.13 and 0.28 eV), whose searches probably found different products. The other 2 weren't compared. RPBE has no dispersion term, so can put a state that dispersion binds, as it does a large adsorbed molecule, far too high. The methods' agreement is therefore also counted without it."}], "members": [{"member": "F", "note": "Its own record lists a doubt. Earlier steps left its group in a pit, and the value includes the relief of any strain there.", "r²SCAN+rVV10": 0.61, "HSE06-D3(BJ)": 0.43, "rev-vdW-DF2": 0.54, "RPBE": -0.37, "ωB97M-V on a cluster": 0.45}, {"member": "Br", "note": "Its own record lists a doubt. Earlier steps left its group in a pit, and the value includes the relief of any strain there. Its layer is crowded, and the value includes that strain or its relief.", "r²SCAN+rVV10": -1.83, "HSE06-D3(BJ)": -1.38, "rev-vdW-DF2": -1.33, "RPBE": -3.45}], "agreement": {"margin": 0.03, "all methods but RPBE and ωB97M-V on a cluster": {"on_each_member's_sign": {"agree": 2, "disagree": 0}, "on_each_pair's_order": {"agree": 1, "disagree": 0}}, "all methods": {"on_each_member's_sign": {"agree": 1, "disagree": 1}, "on_each_pair's_order": {"agree": 1, "disagree": 0}}, "HSE06-D3(BJ) against r²SCAN+rVV10": {"on_each_member's_sign": {"agree": 2, "disagree": 0}, "on_each_pair's_order": {"agree": 1, "disagree": 0}, "mean_difference": 0.135, "mean_absolute_difference_as_percent_of_the_mean_size": 25.8, "mean_absolute_difference_in_changes_between_members_as_percent_of_their_mean_size": 25.8}, "rev-vdW-DF2 against r²SCAN+rVV10": {"on_each_member's_sign": {"agree": 2, "disagree": 0}, "on_each_pair's_order": {"agree": 1, "disagree": 0}, "mean_difference": 0.215, "mean_absolute_difference_as_percent_of_the_mean_size": 23.4, "mean_absolute_difference_in_changes_between_members_as_percent_of_their_mean_size": 23.4}, "RPBE against r²SCAN+rVV10": {"on_each_member's_sign": {"agree": 1, "disagree": 1}, "on_each_pair's_order": {"agree": 1, "disagree": 0}, "mean_difference": -1.3, "mean_absolute_difference_as_percent_of_the_mean_size": 106.6, "mean_absolute_difference_in_changes_between_members_as_percent_of_their_mean_size": 26.2}}}]}